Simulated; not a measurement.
{"formula": "Ba4BiScTi4O15", "space_group": "Cmmm", "property": "Bader charges", "method": {"name": "r²SCAN, with Bader's analysis of the density", "program": "our DFT code", "known_error": "In our tests on over 100 crystals, our DFT code's and VASP's mean charges of an element differed by 0.01 e in the median, and by about 0.3 e at most, in perchlorates, where our DFT code's match a calculation with all the electrons."}, "notes": ["Sites are numbered by element in the order of the structure's list, and are given only where an element's atoms differ by 0.05 e or more.", "A Bader charge is not an oxidation state: in a salt it's usually smaller, and in an alloy it also counts how the atoms share the space.", "Our own script averages the atoms' charges, and gives any maximum of the density on a bond between two like atoms of a non-metal or metalloid to those atoms.", "The values leave out spin–orbit coupling.", "The remaining notes are on the crystal's structure and ground state.", "With spin–orbit coupling a gap in r²SCAN is usually too narrow, so it needn't be nearer the real one than the gap without."], "structure": {"cell": {"a": 5.685, "b": 28.191, "c": 4.002}, "sites": [["Ba", "4i", 0, 0.2001, 0], ["Ba", "4i", 0, 0.3998, 0], ["Bi", "2a", 0, 0, 0], ["Sc", "2c", 0.5, 0, 0.5], ["Ti", "4j", 0, 0.0996, 0.5], ["Ti", "4j", 0, 0.3, 0.5], ["O", "2b", 0.5, 0, 0], ["O", "4f", 0.25, 0.25, 0.5], ["O", "4i", 0, 0.0979, 0], ["O", "4i", 0, 0.2999, 0], ["O", "8q", 0.2292, 0.0499, 0.5], ["O", "8q", 0.2476, 0.35, 0.5]], "relaxed_in": "r²SCAN", "starting_structure": "a calculated one from the Alexandria database"}, "values": {"mean_charges_e": {"Ba": 1.57, "Bi": 1.92, "Sc": 2.08, "Ti": 2.33, "O": -1.31}, "charges_of_unlike_sites_e": {"O1": -1.35, "O2": -1.3, "O3": -1.3, "O4": -1.3, "O5": -1.29, "O6": -1.31}, "mean_basin_volumes_Å3": {"Ba": 20.5, "Bi": 18.3, "Sc": 7.7, "Ti": 6.9, "O": 12.3}}, "ground_state": {"method": "r²SCAN", "program": "our DFT code", "energy_above_hull_meV_per_atom": 55, "magnetic_order": "none"}, "notes_on_the_results": {"notes": ["The remaining notes are on the crystal's structure and ground state.", "Without spin–orbit coupling, a wide gap in r²SCAN of an oxide of Bi is typically within about 10% of the measured edge of absorption."]}, "run_times": {"this_property": ["Our DFT code, r²SCAN single point with Bader charges (25 atoms, 112 k-points): 50 s on 4 vCPUs (AMD EPYC)."]}}